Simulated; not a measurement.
{"formula": "BaNb2O6", "space_group": "Pmma", "property": "Seebeck coefficient against doping and temperature", "of": {"carriers": "electrons"}, "method": {"name": "Boltzmann equation at a constant relaxation time, on HSE06's bands with spin–orbit coupling, as our own script fitted them to its levels and r²SCAN's", "program": "The DFT code and BoltzTraP2 26.3.1", "known_error": "In our only tests with gaps over 1 eV in r²SCAN, on three oxides and TiCoSb, whose gaps reach 2.2 eV, it fell short of all 14 measured coefficients, typically by a third. Our checks add no k-points between the lines that a note describes, so a value can occasionally be off by several times what they show, above all where many bands cross near an edge, as in a supercell."}, "notes": ["Each mass is that of one parabolic band with as many electrons and the same conductivity or Seebeck coefficient.", "While one sign of carrier conducts, the coefficient depends on how the relaxation time changes with energy, and not on its length. The second set of values has scattering in proportion to the density of states, which in doped crystals missed measurements by more, nearly always falling short, and sometimes had the wrong sign.", "The highest power factor is sought among the dopings of 10¹⁷ to 10²¹ per cm³ that give the coefficient the carriers' own sign, and leave the Fermi level within 0.5 eV of the gap.", "Doping only moves the Fermi level in the static crystal's bands, which is crude at 10²¹ per cm³. Phonon drag and polarons are left out, and whether the crystal can be so doped or so heated isn't calculated.", "The remaining notes are on the crystal's structure and ground state.", "A real form can lie above another if it is made at high pressure or temperature. DFT can also misrank two forms, as r²SCAN puts rutile above anatase, and hcp Co above bcc.", "The gap in r²SCAN is typically 20 to 30% too narrow, by our tests."], "caution": "Some of these results are doubtful; see the notes after them.", "values": {"net_doping_per_cm3": [1e+18, 1e+19, 1e+20, 1e+21], "seebeck_coefficient_microvolt_per_K": {"300 K": [-559, -361, -167, -32], "600 K": [-626, -428, -231, -66], "900 K": [-667, -469, -272, -96]}, "seebeck_coefficient_with_scattering_by_density_of_states_microvolt_per_K": {"300 K": [-540, -343, -154, -9], "600 K": [-607, -409, -212, -34], "900 K": [-642, -444, -246, -63]}, "seebeck_coefficient_by_axis_microvolt_per_K": {"a": {"300 K": [null, null, null, null], "600 K": [null, null, null, null], "900 K": [null, null, null, null]}, "b": {"300 K": [-560, -362, -168, -36], "600 K": [-630, -432, -235, -74], "900 K": [-674, -476, -280, -106]}, "c": {"300 K": [-557, -359, -165, -13], "600 K": [-615, -417, -219, -29], "900 K": [-644, -445, -246, -46]}}, "conductivity_over_relaxation_time_1e18_per_ohm_m_s": {"300 K": [0.043, 0.43, 4.2, 36], "600 K": [0.041, 0.41, 4.0, 35], "900 K": [0.039, 0.39, 3.8, 33]}, "conductivity_over_relaxation_time_by_axis_1e18_per_ohm_m_s": {"a": {"300 K": [null, null, null, null], "600 K": [null, null, null, null], "900 K": [null, null, null, null]}, "b": {"300 K": [0.093, 0.93, 9.2, 83], "600 K": [0.09, 0.9, 8.9, 82], "900 K": [0.087, 0.87, 8.6, 81]}, "c": {"300 K": [0.035, 0.35, 3.4, 23], "600 K": [0.032, 0.32, 3.1, 20], "900 K": [0.028, 0.28, 2.7, 18]}}, "fermi_level_above_the_conduction_band_bottom_eV": {"300 K": [-0.11, -0.05, 0.03, 0.24], "600 K": [-0.26, -0.14, -0.01, 0.23], "900 K": [-0.44, -0.26, -0.07, 0.22]}, "conductivity_mass_in_electron_masses": {"300 K": [0.66, 0.66, 0.67, 0.79], "600 K": [0.69, 0.69, 0.7, 0.82], "900 K": [0.73, 0.73, 0.74, 0.85]}, "seebeck_mass_in_electron_masses": {"300 K": [1.7, 1.6, 1.5, 1.1], "600 K": [1.4, 1.4, 1.3, 1.1], "900 K": [1.3, 1.3, 1.3, 1.1]}, "highest_power_factor_over_relaxation_time_1e10_W_per_m_K2_s": {"300 K": 12, "600 K": 24, "900 K": 37}, "doping_at_that_power_factor_per_cm3": {"300 K": 1e+20, "600 K": 2e+20, "900 K": 4e+20}, "seebeck_coefficient_at_that_power_factor_microvolt_per_K": {"300 K": -161, "600 K": -164, "900 K": -165}, "gap_of_these_bands_eV": 3.27}, "structure": {"cell": {"a": 10.503, "b": 3.924, "c": 6.163}, "sites": [["Ba", "2e", 0.25, 0, 0.1831], ["Nb", "4j", 0.0774, 0.5, 0.7147], ["O", "2b", 0, 0.5, 0], ["O", "2f", 0.25, 0.5, 0.8437], ["O", "4i", 0.0845, 0, 0.7205], ["O", "4j", 0.1077, 0.5, 0.3969]], "relaxed_in": "r²SCAN", "starting_structure": "a calculated one from the Materials Project"}, "ground_state": {"method": "r²SCAN", "program": "dft", "energy_above_hull_meV_per_atom": 36, "magnetic_order": "none"}, "notes_on_the_results": {"notes": ["The bands are r²SCAN's, corrected by a fit to HSE06's own levels at 39 k-points. Near the edges the fit misses a point that is left out of it by about 2 meV, on average.", "The bands have a gap of 3.27 eV, against a gap of 2.34 eV in r²SCAN with spin–orbit coupling.", "Within 0.3 eV of their bottom, the conduction bands have minima at the zone-boundary point k = (0.5, 0, 0.5) (one valley, shared by 2 bands). Here k is in the reciprocal axes of the conventional cell. Valleys with a barrier of under 15 meV between them count as one. Where two bands cross, the interpolation can make the crossing look like a valley.", "The sums count the calculated bands' states within 1.2 eV of the band edges, with BoltzTraP2's limit on the Fermi function's argument (fd._FD_XMAX) set to 60. For the second set, our script finds the mean squared velocity at each energy in bins of 0.005 meV, on up to eight randomly shifted k-meshes.", "BoltzTraP2 interpolated the bands from 400 k-points that symmetry leaves distinct, and misses further points near the edges by about 1 meV. The crystal's lattice planes lie up to 10.5 Å apart, so each k-point near a band edge was put on a line of 12 across the zone, at right angles to those planes. As a check, the sums were repeated with lines of half as many, and with a Fourier series that is smoother from one line to the next, each time with other random shifts. That changes the given tables of Seebeck coefficients and conductivities by 4% or less, with a coefficient's size taken as at least 86 μV/K and at most 500. The values along an axis are null wherever it conducts under 2% as well as the best, since the fit's errors of a few meV can exceed the bands' own dispersion along it.", "The values without an axis are for grains of all orientations side by side. It can conduct under 5% as well along a as it does at best, so the coefficient there is of little use.", "The remaining notes are on the crystal's structure and ground state.", "The crystal lies 36 meV per atom above another structure of this formula, a measured one (COD 1534920) in space group P2_1/c."]}, "run_times": {"this_property": ["r²SCAN+SOC single point with band energies, 7 runs (18 atoms, 40 k-points): from 13 s (bands at 9 k-points) to 45 s (bands at 81 k-points) on 16 vCPUs, summing to 3.9 min.", "Gaussian-process model of a hybrid's correction to the bands, 3 runs: 1 to 2 s each on 4 vCPUs (AMD EPYC), summing to 4 s.", "HSE06+SOC single point with band energies, 3 runs (18 atoms, 20 k-points, light settings): from 2.5 min to 3.0 min (both of those: bands at 9 k-points) on 16 vCPUs (AMD EPYC), summing to 8.1 min.", "BoltzTraP2, band interpolation and Boltzmann transport, 3 runs (18 atoms, 16 bands): from 13 s (257 irreducible k-points) to 14 s (400 irreducible k-points) on 4 vCPUs (AMD EPYC), summing to 41 s.", "BoltzTraP2, band interpolation and search for valleys (18 atoms, 16 bands, 241 irreducible k-points): 4 s on 4 vCPUs (AMD EPYC).", "Together these used 3.2 vCPU-hours."]}}